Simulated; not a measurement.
{"formula": "Rb2ThI2Cl4", "space_group": "I4/mmm", "property": "effective masses", "method": {"name": "r²SCAN+rVV10 without spin–orbit coupling or phonons, as the bare bands' conductivity masses, averaged over each edge's carriers at 300 K", "program": "The DFT code and BoltzTraP2 26.3.1"}, "notes": ["A carrier's mass is the harmonic mean over directions.", "The distance to the next band is the least at one k-point, among the states within 0.1 eV of the edge.", "A density-of-states mass gives the effective density of states at 300 K, and can lie under the conductivity mass where a band isn't parabolic.", "Spin–orbit coupling splits a degenerate valence top, and can make the holes' density-of-states mass lighter.", "In reality an actinide's 5f bands are much changed by spin–orbit coupling and by correlation, which are left out, so the figures for any edge that is made of them are only a rough guide.", "The remaining notes are on the crystal's structure and ground state.", "The gap of a halide in r²SCAN+rVV10 is typically 25 to 35% too narrow, by our tests.", "With spin–orbit coupling a gap in r²SCAN+rVV10 is usually too narrow, so it needn't be nearer the real one than the gap without."], "caution": "Some of these results are doubtful; see the notes after them.", "structure": {"cell": {"a": 7.61, "c": 11.482}, "sites": [["Rb", "4d", 0, 0.5, 0.25], ["Th", "2a", 0, 0, 0], ["I", "4e", 0, 0, 0.2691], ["Cl", "8h", 0.2469, 0.2469, 0]], "relaxed_in": "r²SCAN+rVV10", "starting_structure": "a calculated one from the Alexandria database"}, "values": {"electron_mass_mₑ": 17, "electron_masses_by_direction_mₑ": {"in the ab plane": 17, "along c": 17}, "electron_density_of_states_mass_mₑ": 7.7, "effective_density_of_conduction_states_at_300_K_per_cm3": 5.3e+20, "conduction_bottom_at": "Γ", "distance_to_the_next_conduction_band_eV": 0.13, "hole_mass_mₑ": 2.4, "hole_masses_by_direction_mₑ": {"in the ab plane": 4.4, "along c": 1.2}, "hole_density_of_states_mass_mₑ": 4.1, "effective_density_of_valence_states_at_300_K_per_cm3": 2.1e+20, "valence_top_at": "Γ", "distance_to_the_next_valence_band_eV": 0.0}, "ground_state": {"method": "r²SCAN+rVV10", "program": "dft", "energy_above_hull_meV_per_atom": 60, "magnetic_order": "none"}, "notes_on_the_results": {"notes": ["Two bands meet at the valence top, to within 5 meV."], "on_the_method": {"known_error": "We have no test on bands as narrow as its electrons', whose masses depend strongly on the functional, and whose real carriers often hop as small polarons."}}, "run_times": {"this_property": ["r²SCAN+rVV10 single point with band energies, 2 runs (9 atoms, 3×3×3 k-mesh): 21 s (bands at 27 k-points) and 22 s (bands at 40 k-points) on 4 vCPUs (Intel Xeon).", "r²SCAN+rVV10 single point with band energies, 3 runs (9 atoms, 3×3×3 k-mesh): from 10 s (bands at 141 k-points) to 27 s (bands at 320 k-points) on 16 vCPUs (Intel Xeon), summing to 48 s.", "BoltzTraP2, band interpolation and Boltzmann transport (9 atoms, 12 bands, 184 irreducible k-points): 7 s on 4 vCPUs (AMD EPYC).", "Together these used 16 vCPU-minutes."]}}